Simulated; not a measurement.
{"formula": "Ba3In8Al3", "space_group": "C2/m", "property": "plasma frequency and Fermi velocity", "method": {"name": "r²SCAN", "program": "The DFT code and BoltzTraP2 26.3.1", "known_error": "In our tests on 28 metals, its plasma frequencies missed the measured ones by 13% in the median and were mostly too high, most of all in the magnets Fe and FeSn, at 1.7 and 2.6 times the measured."}, "notes": ["BoltzTraP2 interpolated the bands from 8938 irreducible k-points. The sums over the Fermi surface are at 300 K, without spin–orbit coupling. The plasma frequency is Drude's, unscreened. All electrons are taken to have one mean free path λ, which isn't calculated. Correlations that make electrons heavier are left out."], "values": {"plasma_frequency_eV": 3.74, "rms_fermi_velocity_1e5_m_per_s": 6.34, "resistivity_times_mean_free_path_1e-16_ohm_m2": 23.9, "lowest_plasma_frequency_eV": 3.0, "highest_plasma_frequency_eV": 4.26, "resistivity_times_mean_free_path_along_best_axis_1e-16_ohm_m2": 20.8, "resistivity_times_mean_free_path_along_worst_axis_1e-16_ohm_m2": 32.5}, "structure": {"cell": {"a": 18.288, "b": 4.957, "c": 10.871, "beta": 126.66}, "sites": [["Ba", "2a", 0, 0, 0], ["Ba", "4i", 0.3133, 0, 0.3132], ["In", "4i", 0.1458, 0, 0.8667], ["In", "4i", 0.1553, 0, 0.4263], ["In", "4i", 0.3411, 0, 0.9657], ["In", "4i", 0.4964, 0, 0.7002], ["Al", "2c", 0, 0, 0.5], ["Al", "4i", 0.3413, 0, 0.7074]], "relaxed_in": "r²SCAN", "starting_structure": "a calculated one from the Alexandria database"}, "ground_state": {"method": "r²SCAN", "program": "dft", "energy_above_hull_meV_per_atom": 88, "magnetic_order": "none"}, "notes_on_the_results": {"notes": ["The plasma frequency is 4.26 eV normal to the bc plane, 3.86 along b and 3.00 along c, with a root mean square of 3.74. On their own k-mesh, these sums have 0.38 states per eV and atom at the Fermi level.", "The resistivity times λ is 20.8 × 10⁻¹⁶ Ω m² normal to the bc plane, 21.5 along b and 32.5 along c, with a harmonic mean of 23.9."]}, "run_times": {"this_property": ["r²SCAN single point with band energies, 16 runs (14 atoms, 135 k-points): from 16 s (bands at 64 k-points) to 97 s (bands at 1,492 k-points) on 16 vCPUs, summing to 16 min.", "BoltzTraP2, band interpolation and Boltzmann transport, 5 runs (14 atoms, 6 bands): from 3 s (64 irreducible k-points) to 50 s (2,984 irreducible k-points) on 4 vCPUs (AMD EPYC), summing to 67 s.", "BoltzTraP2, band interpolation and Boltzmann transport (14 atoms, 6 bands, 8,938 irreducible k-points): 4.0 min on 32 vCPUs (AMD EPYC).", "Together these used 6.5 vCPU-hours."]}}